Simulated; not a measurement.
{"film": "amorphous In–Ga–Zn oxide (In:Ga:Zn = 3:2:1)", "defect": "two H in an oxygen vacancy", "method": "Plane-wave PAW DFT in VASP 6.6.1, with the potentials In_d, Ga_d_GW, Zn, O and H, at 450 eV, in a periodic amorphous cell of about 72 metal atoms, made self-consistent at the one k-point (¼, ¼, ¼). Each run begins with a rough one in PBEsol, which in a charged cell gives a BRMIX warning, as it starts from neutral atoms. Every run is a single point at a structure that r²SCAN relaxed in our DFT code, in a cell that a learned potential had quenched. A defect's structure is a minimum from a search about one site. It needn't be the lowest there, nor its charge the stable one. The cell has one defect for about 100 O, and a uniform background cancels any charge. Its O are matched to the perfect film's by the least movement, which also names any vacant site, and a distance from the defect is from the nearest of that site and its H. r²SCAN and LAK are meta-GGAs, and HSE06 is a screened hybrid. A shift is a core electron's binding energy, as XPS sees it, less its element's mean in the perfect cell. An initial-state shift has no hole, and is that of the depth of r²SCAN's 1s level, for the metals too. A shift with the hole comes from the cost in total energy of taking an electron from one atom's O 1s, In 3d, Ga 2p or Zn 2p shell and out of the cell, while the valence electrons relax, without spin, and the atoms and the other core electrons are held. That cost less the 1s level's depth is set against its mean over eight O, or two atoms of that metal, drawn at random from the perfect cell, and the difference is added to the initial-state shift. A defect's cell is aligned with the perfect one on the levels of the half of the atoms that lie furthest from the defect. The atoms described are any hydroxyl's O, the nearest metal to any H on metal and, where electrons are trapped, the nearby metal or pair of metals whose spheres gain most s electrons in r²SCAN. Beside an H, those must also match the metals that hold the electrons in our DFT code. If that leaves no O or no metal, the most changed one is added, which is that within 4 Å whose 1s level the defect moves most, up or down. In, Ga and Zn count as bonded to O within 2.65, 2.35 and 2.5 Å, and to H within 2.45, 2.2 and 2.25, and H to O within 1.3.", "film's_making": "The film is modelled by 8 cubic, periodic and stoichiometric cells of 174 atoms, with no surface and no hydrogen of their own. A learned potential cooled each from a melt, at 10 K/ps from 1,900 to 700 K, at no pressure. r²SCAN relaxed the cells to zero pressure, though a cube keeps a shear stress of about 1 GPa, and aged them: it put a vacancy (neutral, and +2) or a proton at each O, or a hydride beside each metal atom, relaxed, undid that and relaxed again, and kept any form that was over 0.04 eV lower with no O–O or metal–metal bond. A wider search can still find lower ones. A sputtered or ALD film isn't made so, and its structure may differ.", "known_errors": "An initial-state shift can have the wrong sign beside a defect: in our first 450 or so defects, r²SCAN's hole added 0.4 to 1.0 eV at a hydroxyl, and took 0.3 to 1.0 eV from a metal with trapped electrons, 0.2 ± 0.1 from a hydride's metal and 0.1 ± 0.2 from an O beside a vacancy. Beside a charged defect that was alone, with no free carriers, the shifts would be roughly 0.2 eV higher for each positive charge and lower for each negative one, which can be 100% of them, and that isn't added. The few drawn atoms leave the zero of the shifts with a hole unsure by about 0.04 eV, or 8% of a shift of 0.5 eV. In five defects' cells, a cutoff of 600 eV or four k-points moved r²SCAN's shifts by at most 0.01 eV, or 2% of their mean size. Between gases, such shifts were within about 5% of those of PySCF with all electrons, though each metal had only two or three gases. No larger cell was tried, and no second code has repeated a film.", "lab_check": "Against hydroxyls' measured O 1s shifts in eight crystalline hydroxides and oxyhydroxides, r²SCAN's were 14% (0.16 eV) off on average, mostly too small, which passes our bar of 25%. LAK's and HSE06's were 12% off. In amorphous InGaZnO₄, ZnGa₂O₄ and ZnAl₂O₄, seven separations of O 1s from a metal's line, less the same in that metal's own oxide, were 92% (0.23 eV) off in r²SCAN, which misses that bar, though the sources themselves scatter by 0.1 to 0.3 eV. The shifts of metal–metal bonds in GaSe and InSe had the right sign and were 33% too small, but are too few for a test. No shift at a vacancy or a hydride was checked.", "series": "XPS shifts: pairs of H in oxygen vacancies in amorphous In–Ga–Zn oxide (In:Ga:Zn = 3:2:1)", "cell": {"name": "cell 6, site 150", "atoms_with_no_defect": "In36 Ga24 Zn12 O102", "side_Å": 13.09, "film's_density_g/cm³": 6.15}, "charge": "+2", "hydrogen_is": "one H on metal and a hydroxyl", "metals_about_the_vacant_site_in_the_perfect_film": "InGaZn", "atoms_within_4_Å_of_the_defect_or_described_below,_by_their_numbers_in_this_cell,_xyz_in_Å": "the vacant site: 0.93 1.31 0.06; H 173: 0.00 0.00 0.00; H 174: 1.09 1.03 -0.54; O 106: -0.56 -0.59 0.52; Zn 64: 2.47 0.21 -0.23; Ga 59: 0.24 2.34 -1.40; O 94: 1.30 3.51 -0.03; In 5: 1.77 2.67 1.76; Ga 44: -2.07 0.34 1.17; O 153: -0.83 0.91 -2.10; O 86: 3.11 1.12 1.41; In 19: 0.57 -2.27 1.43; Ga 46: -0.71 -0.91 -2.51; O 128: 1.52 2.91 -2.56; O 115: 0.28 1.81 2.97; O 171: -1.85 2.16 1.06; O 124: 2.57 -1.66 0.23; O 141: 1.08 -1.37 -2.54; O 93: 4.28 0.37 -0.94; O 111: -1.66 -2.28 -1.81; O 117: 1.09 -1.09 3.04; O 162: -1.01 3.75 -1.32; O 148: -3.37 -0.68 0.45; O 105: -1.81 -0.04 3.02; O 74: 0.41 -3.52 -0.27; In 7: 3.06 3.91 -1.47; In 22: -2.57 -2.66 0.05; Ga 45: -0.08 0.10 3.78; Zn 66: 2.91 -0.43 2.80; Ga 47: -1.28 2.84 2.74; In 25: 2.11 -2.90 -1.44; In 11: -0.20 5.01 0.33; O 87: -1.47 -3.15 1.79; O 137: 2.95 0.33 -3.92", "atoms": [{"line": "O 1s of atom 106", "is": "a hydroxyl's O", "neighbours_(and_how_many_O_each_metal_has)": "Ga at 1.89 Å (4 O), In at 2.22 Å (6 O); H at 0.970 Å", "from_the_defect_Å": 0.97, "in_the_perfect_film": "Ga at 1.85 Å (4 O), In at 2.16 Å (6 O), Ga at 2.19 Å (5 O), In at 2.42 Å (6 O)", "moved_from_there_Å": 0.6, "initial-state_shift_in_r²SCAN_eV": 1.11, "of_which_the_change_from_the_perfect_film_eV": 1.12, "shift_with_the_hole_eV": {"r²SCAN": 1.92, "LAK": 2.09, "HSE06": 1.95}}, {"line": "Zn 2p of atom 64", "is": "the nearest metal to an H on metal", "neighbours": "O at 1.93, 1.96 and 1.99 Å; H at 1.63 Å; nearest metal In at 3.12 Å", "from_the_defect_Å": 1.63, "in_the_perfect_film": "O at 1.88, 1.93, 1.98 and 2.12 Å; nearest metal In at 3.05 Å", "moved_from_there_Å": 0.1, "initial-state_shift_in_r²SCAN_eV": 1.09, "of_which_the_change_from_the_perfect_film_eV": 0.78, "shift_with_the_hole_eV": {"r²SCAN": 0.6, "LAK": 0.57, "HSE06": 0.62}}], "other_atoms_within_4_Å": {"columns": "the atom (and its neighbours), its distance from the defect in Å, its initial-state shift in r²SCAN, and the change in that from the perfect film, in eV", "rows": ["Ga 59 (4 O and 1 H, was 4 O) 1.78 0.67 0.82", "O 94 (In3Ga, was In3) 2.24 0.90 1.24", "In 5 (4 O, was 5 O) 2.33 0.53 0.69", "Ga 44 (4 O) 2.40 0.49 0.21", "O 153 (InGa2) 2.43 0.66 0.46", "O 86 (In2Zn2, was In3Zn2) 2.58 0.32 0.42", "In 19 (6 O) 2.74 0.09 -0.06", "Ga 46 (4 O, was 5 O) 2.76 0.18 0.11", "O 128 (In2Ga) 2.79 0.05 0.08", "O 115 (In2Ga2) 3.03 0.53 0.15", "O 171 (InGa2) 3.03 0.48 0.18", "O 124 (In3Zn) 3.06 0.55 0.16", "O 141 (InGa2) 3.08 0.53 0.01", "O 93 (InGaZn) 3.28 0.65 0.26", "O 111 (In2Ga, was In2Ga2) 3.36 -0.13 0.02", "O 117 (InGaZn) 3.40 0.32 -0.08", "O 162 (In3Ga) 3.41 0.38 0.13", "O 148 (InGa2) 3.47 0.25 0.38", "O 105 (Ga3) 3.52 0.72 0.04", "O 74 (In4) 3.55 -0.64 -0.04", "In 7 (5 O) 3.61 0.42 0.34", "In 22 (5 O, was 6 O) 3.70 0.01 0.10", "Ga 45 (4 O) 3.78 0.41 0.02", "Zn 66 (4 O) 3.80 0.29 0.07", "Ga 47 (4 O) 3.80 0.32 0.15", "In 25 (6 O) 3.86 0.23 -0.06", "In 11 (5 O, was 6 O) 3.88 0.42 0.39", "O 87 (In3Zn) 3.91 -0.07 0.12", "O 137 (InGa2) 3.92 0.30 -0.10"]}, "initial-state_shifts_in_r²SCAN_of_the_cell's_100_O_other_than_a_hydroxyl's": {"mean_change_from_the_perfect_film_of_the_17_within_4_Å_eV": 0.2, "greatest_eV": {"here": 0.9, "at_the_same_sites_in_the_perfect_film": 0.76}, "number_over_+0.8_eV": {"here": 2, "at_the_same_sites_in_the_perfect_film": 0}}, "rough_addition_to_the_shifts_beside_the_defect_if_it_were_alone,_with_no_background_or_free_carriers,_as_a_point_charge_in_the_film's_calculated_static_permittivity_eV": 0.37, "mean_seconds_for_one_hole_on_16_vCPUs,_with_the_last_two_starting_from_r²SCAN's_orbitals": {"the start in PBEsol": 331, "r²SCAN": 566, "LAK": 720, "HSE06": 4020}, "run_times": ["r²SCAN ground state, with core levels and field gradients, in VASP, 2 runs (174 to 175 atoms): 574 to 695 s each on 16 vCPUs (AMD EPYC, Intel Xeon).", "single points with a core hole in r²SCAN, then LAK, then HSE06, in VASP, 2 runs (175 atoms): 5,246 to 6,034 s each on 16 vCPUs (AMD EPYC, Intel Xeon).", "LAK ground state, with core levels and field gradients, in VASP (175 atoms): 453 s on 16 vCPUs (AMD EPYC).", "HSE06 ground state, with core levels and field gradients, in VASP (175 atoms): 4,637 s on 16 vCPUs (Intel Xeon)."]}